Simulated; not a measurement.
{"formula": "TaNbV2Ni2", "space_group": "Amm2", "property": "Bader charges", "method": {"name": "r²SCAN, with Bader's analysis of the density", "program": "our DFT code", "known_error": "In our tests on over 100 crystals, our DFT code's and VASP's mean charges of an element differed by 0.01 e in the median, and by about 0.3 e at most, in perchlorates, where our DFT code's match a calculation with all the electrons."}, "notes": ["Sites are numbered by element in the order of the structure's list, and are given only where an element's atoms differ by 0.05 e or more.", "A Bader charge is not an oxidation state: in a salt it's usually smaller, and in an alloy it also counts how the atoms share the space.", "Our own script averages the atoms' charges, and gives any maximum of the density on a bond between two like atoms of a non-metal or metalloid to those atoms.", "Electrons between the atoms, as in an electride, count as an atom's unless the density has a maximum there.", "The values leave out spin–orbit coupling."], "values": {"mean_charges_e": {"Ta": 0.59, "Nb": 0.67, "V": 0.31, "Ni": -0.94}, "charges_of_unlike_sites_e": {"V1": 0.14, "V2": 0.72, "V3": 0.19, "Ni1": -1.07, "Ni2": -0.82}, "mean_basin_volumes_Å3": {"Ta": 16.3, "Nb": 15.4, "V": 11.7, "Ni": 13.8}}, "structure": {"cell": {"a": 8.044, "b": 4.88, "c": 8.426}, "sites": [["Ta", "4c", 0.3163, 0, 0], ["Nb", "4c", 0.1955, 0, 0.3344], ["V", "2a", 0, 0, 0.8467], ["V", "2b", 0.5, 0, 0.5192], ["V", "4d", 0, 0.2462, 0.0881], ["Ni", "4c", 0.2556, 0, 0.675], ["Ni", "4e", 0.5, 0.2456, 0.2705]], "relaxed_in": "r²SCAN", "starting_structure": "a calculated one, made by putting other elements into a structure from the Materials Project or the Crystallography Open Database and relaxing it with the learned potential PET-OMat"}, "ground_state": {"method": "r²SCAN", "program": "our DFT code", "energy_above_hull_meV_per_atom": 16, "magnetic_order": "none"}, "run_times": {"this_property": ["Our DFT code, r²SCAN single point with Bader charges (12 atoms, 600 k-points): 41 s on 16 vCPUs (AMD EPYC)."]}}